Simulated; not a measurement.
{"formula": "BaVNiP2", "space_group": "I-4m2", "property": "magnetic moments under pressure", "method": {"name": "r²SCAN, from cells of slightly less and more volume with the shape and atoms relaxed, at 0 K", "program": "dft", "known_error": "In our tests of r²SCAN on three strongly magnetic metals, the net moment's fall with pressure was within 12% of the measured one in two of them, but three times too small in YFe₂, and in 29 crystals whose d ln m/d ln V was 1 or more, another meta-GGA found no magnetic order in half, and typically differed by a factor of two in the rest."}, "notes": ["The remaining notes are on the crystal's structure and ground state.", "r²SCAN can give a metal moments that are too large, or that the real one lacks, and can choose the wrong order."], "values": {"log_moment_slope_with_log_volume": 1.55, "hydrostatic_bulk_modulus_GPa": 77.2}, "structure": {"cell": {"a": 3.904, "c": 12.783}, "sites": [["Ba", "2a", 0, 0, 0], ["V", "2c", 0, 0.5, 0.25], ["Ni", "2d", 0, 0.5, 0.75], ["P", "4e", 0, 0, 0.347]], "relaxed_in": "r²SCAN", "starting_structure": "a guess, made by putting other elements into another crystal's structure, and relaxing or resizing it with learned potentials"}, "ground_state": {"method": "r²SCAN", "program": "dft", "energy_above_hull_meV_per_atom": 0, "magnetic_order": "ferromagnetic"}, "notes_on_the_results": {"notes": ["With 2% less and more volume (steps of 0.02 in ln V), and the shape and atoms relaxed, in the same magnetic order, the pressure changes by +1.61 and −1.47 GPa, which is a bulk modulus of 77.2 GPa. Each 1% of volume changes a by 0.28% and c by 0.45%.", "The integral of the spin density's size, which is 0.40 μB per atom, changes by −3.06% when squeezed and by +3.15% when stretched, so d ln m/d ln V is 1.55. The net moment changes by −0.001 and 0.000 μB per formula unit."]}, "run_times": {"this_property": ["r²SCAN relaxation in a fixed cell, 5 runs (5 atoms, 972 k-points, spin-polarised): from 14 s (1 step) to 24 s (3 steps) on 16 vCPUs (AMD EPYC), summing to 86 s."]}}